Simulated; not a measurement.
{"formula": "KLaSe2", "space_group": "R-3m", "property": "spin–orbit splittings at the band edges", "method": {"name": "r²SCAN with spin–orbit coupling", "program": "dft", "known_error": "In our tests on 11 semiconductors with no atom heavier than tellurium, r²SCAN's split-off energies were typically 5% under the measured ones (in Carrier and Wei, arXiv:cond-mat/0403409), while its gaps are usually too narrow, and its spin splittings have had only one test against measurement (Sakano et al., arXiv:1205.3005)."}, "notes": ["The bands, and so the gap, were made self-consistent with spin–orbit coupling, with no atom moved.", "The crystal has an inversion, which with time reversal keeps every level twofold, so no band's spins are split.", "Coordinates of k are in the reciprocal axes of the conventional cell.", "The remaining notes are on the crystal's structure and ground state.", "The gap in r²SCAN+rVV10 is typically 20 to 30% too narrow, by our tests."], "structure": {"cell": {"a": 4.417, "c": 22.6}, "sites": [["K", "3a", 0, 0, 0], ["La", "3b", 0, 0, 0.5], ["Se", "6c", 0, 0, 0.2386]], "relaxed_in": "r²SCAN+rVV10", "starting_structure": "a calculated one, made by putting other elements into a structure from the Materials Project or the Crystallography Open Database and relaxing it with the learned potential PET-OMat"}, "values": {"r²SCAN_gap_without_the_coupling_eV": 2.62, "r²SCAN_gap_with_the_coupling_eV": 2.5, "valence_top_at": "Γ", "conduction_bottom_at": "zone-boundary point k = (0, 0.5, 1)", "valence_split_off_energy_eV": 0.37, "valence_spin_splitting_meV": 0, "valence_spin_splitting_coefficient_α_eV_Å": 0, "conduction_spin_splitting_meV": 0, "conduction_spin_splitting_coefficient_α_eV_Å": 0}, "ground_state": {"method": "r²SCAN+rVV10", "program": "dft", "energy_above_hull_meV_per_atom": 0, "magnetic_order": "none"}, "notes_on_the_results": {"notes": ["Without the coupling, the valence edge at Γ has three levels within 170 meV. With it, the second pair of levels there lies 112 meV lower than the first, and the third 456 meV lower. That fits one threefold level which the crystal field has split, with a split-off energy of 372 meV, though the levels' orbitals weren't examined.", "Without the coupling, the conduction edge isn't a threefold level that lies clear of the other bands, so it gets no split-off energy."]}, "run_times": {"this_property": ["r²SCAN single point, 2 runs (4 atoms): 4 s (75 k-points) and 5 s (338 k-points) on 4 vCPUs (AMD EPYC).", "r²SCAN single point with band energies, 2 runs (4 atoms, 75 k-points): 3 s (bands at 8 k-points) and 6 s (bands at 69 k-points) on 4 vCPUs (AMD EPYC).", "r²SCAN+SOC single point with band energies (4 atoms, 75 k-points, with a search for the band edges over many further k-points): 7 s on 16 vCPUs (AMD EPYC).", "Together these used 3.1 vCPU-minutes."]}}